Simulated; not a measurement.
{"formula": "NaSm3GeS7", "space_group": "P6_3", "property": "dielectric response", "method": {"name": "r²SCAN perturbation theory, at 0 K", "program": "our DFT code", "known_error": "In our tests against measurements, in r²SCAN, electronic permittivities of main-group and closed-shell compounds were typically 4% too high (65 crystals), and static ones under 20 were 4% off (85, mostly measured at room temperature), but no tested crystal had 4f in the core without being an oxide."}, "notes": ["The indices and the reflectance, at normal incidence, hold well below the gap and above the vibrations, and the polarisability is by Clausius and Mossotti's relation. A single permittivity is a mean over directions, and the single index and the reflectance follow from the mean electronic permittivity. The principal indices are listed lowest first, and the birefringence is their spread.", "Tensors have x along a and y in the plane of a and b, and a Born tensor is that of the atom at its site's listed position, with a row for each direction of the field. An element's sites are numbered in the structure's order.", "The listed frequencies are harmonic, at Γ and transverse, with each degenerate set given once. Stability away from Γ wasn't calculated.", "The static permittivity is for a cell that keeps its shape, so it leaves out any part from a piezoelectric strain.", "The remaining notes are on the crystal's structure and ground state.", "Sm is calculated as trivalent, with its 4f electrons held in the core, so their moment and levels are left out. Its PAW file is pslibrary's, regenerated with an added f projector that was set by agreement with VASP.", "Sm's empty 4f level may really lie below the conduction band, and narrow the gap.", "The gap in r²SCAN is usually too narrow, unless a real 4f level lies inside it."], "structure": {"cell": {"a": 10.135, "c": 5.831}, "sites": [["Na", "2a", 0, 0, 0], ["Sm", "6c", 0.1298, 0.361, 0.2769], ["Ge", "2b", "1/3", "2/3", 0.8605], ["S", "2b", "1/3", "2/3", 0.4856], ["S", "6c", 0.0951, 0.2595, 0.7474], ["S", "6c", 0.1046, 0.5849, 0.017]], "relaxed_in": "r²SCAN", "starting_structure": "a calculated one from the Materials Project"}, "values": {"static_permittivity": 15.7, "electronic_permittivity": 6.54, "ionic_permittivity": 9.16, "refractive_index": 2.56, "principal_refractive_indices": [2.546, 2.546, 2.583], "birefringence": 0.037, "reflectance_below_the_gap": 0.192, "electronic_polarisability_Å3_per_formula_unit": 40.2, "static_permittivity_tensor": [[14.0, 0, 0], [0, 14.0, 0], [0, 0, 19.0]], "electronic_permittivity_tensor": [[6.48, 0, 0], [0, 6.48, 0], [0, 0, 6.67]], "born_charges_e": [{"site": "Na", "mean": 0.92, "tensor": [[0.94, -0.03, 0], [0.03, 0.94, 0], [0, 0, 0.89]]}, {"site": "Sm", "mean": 4.04, "tensor": [[3.78, 0.02, -0.3], [0.13, 4.41, -0.53], [-0.16, -0.05, 3.93]]}, {"site": "Ge", "mean": 2.91, "tensor": [[2.69, 0.18, 0], [-0.18, 2.69, 0], [0, 0, 3.35]]}, {"site": "S1", "mean": -2.03, "tensor": [[-1.81, -0.1, 0], [0.1, -1.81, 0], [0, 0, -2.47]]}, {"site": "S2", "mean": -2.59, "tensor": [[-3.2, -0.17, -0.09], [-0.32, -1.76, 0.15], [-0.05, 0.16, -2.81]]}, {"site": "S3", "mean": -2.05, "tensor": [[-2.41, 0.04, -0.15], [0.12, -2.04, 0.16], [-0.28, 0.15, -1.71]]}], "infrared_active_frequencies_cm-1": [51, 79, 102, 116, 117, 132, 150, 161, 181, 197, 200, 217, 217, 225, 236, 244, 268, 277, 306, 364, 376, 426], "permittivity_that_each_adds": [0.55, 0.06, 0.15, 1.52, 0.69, 0.83, 0.2, 1.17, 0.56, 0.14, 0.0, 0.02, 0.12, 0.59, 1.91, 0.0, 0.2, 0.14, 0.02, 0.0, 0.2, 0.09], "other_optical_frequencies_cm-1": [80, 83, 84, 85, 100, 124, 126, 152, 181, 188, 197, 201, 204, 220, 240, 251, 251, 263, 279, 287, 303, 364, 388, 427], "highest_polar_longitudinal_frequency_cm-1": 438}, "ground_state": {"method": "r²SCAN", "program": "our DFT code", "energy_above_hull_meV_per_atom": 18, "magnetic_order_without_4f_moments": "none"}, "notes_on_the_results": {"notes": ["Of the 9.16 that the ions add to the mean permittivity, 1.91 comes from the vibration at 236 cm⁻¹ (kinetic energy 82% S), 1.52 from that at 116 cm⁻¹ (60% S, 23% Na and 12% Sm) and 1.17 from that at 161 cm⁻¹ (69% S, 15% Sm and 15% Na). The lowest vibration that adds 0.1 or more is at 51 cm⁻¹ (84% Sm and 16% S), and adds 0.55. The polar vibrations' mean frequency, weighted by what each adds and taken over inverse squares, is 126 cm⁻¹.", "The lowest optical vibration's kinetic energy is 84% Sm and 16% S, and the highest one's 72% S and 28% Ge."]}, "run_times": {"this_property": ["Our DFT code, r²SCAN DFPT Γ-point phonons, permittivity and Born charges with their ground state (24 atoms, 45 k-points, 288-point k-mesh for the field's response in a reduced basis): 31 min on 16 vCPUs (Intel Xeon)."]}}